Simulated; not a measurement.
{"material": "amorphous Ca₀.₇Hf₀.₃O₁.₃ on GaN", "family": "amorphous insulators on GaN and silicon carbide", "design": {"channel": "GaN", "host": "Ca", "guest": "Hf", "share": 0.3, "nitrogen": 0}, "what": "one periodic stack of amorphous Ca₀.₇Hf₀.₃O₁.₃ and GaN(0001), with two interfaces", "formula": "Ca35Ga120Hf15H18N120O74", "method": "Quenched from the melt with the learned potential PET-MAD, and partly relaxed in r²SCAN with the channel's inner planes held. The barriers use this stack's line-up, HSE06 edges for the channel, and dielectric-dependent PBE0 edges for the vibrating glass. The channel is two mirrored halves, whose backs are capped with hydrogen and face each other across a gap.", "check_against_measurements": {"summary": "Barriers for holes were compared with 18 photoemission values from three groups, mostly of simple oxides on GaN. A change of insulator within one group's values was 0.63 eV off, against 1.03 eV for predicting no change, but among the metal oxides alone it was hardly better than predicting no change. Barriers for electrons failed the same check (1.6 eV off, no better than no change), and oxynitrides, the interface's own dipole and the other properties are unchecked.", "properties": {"barrier for holes": {"bar": "missed, with an error in a change of 0.63 eV, where 0.5 was allowed and predicting no change gives 1.03", "least_change_taken_as_resolved": "0.65 eV"}}, "failed": {"barrier for electrons": "an error in a change of 1.63 eV, against a bar of 0.50 and 1.60 for predicting no change"}}, "known_limit": "Against 12 measured cases on GaN and SiC, ten of this method's conduction edges were within about 0.8 eV, as often high as low. MgO's was about 3 eV too low, and that of an oxide of Al and Ti 1.5 eV too high. So a change in the barrier for electrons between insulators was no better than predicting none.", "caveats": ["By our own rule, a cell is partly crystallised if its cations' strongest Bragg peak is over half a perfect crystal's. Glassy ones have 0.15 to 0.4 of it, and some lie between.", "The hybrid's gaps of these glasses can miss those of real films by about 2 eV either way. Silica's is 9.9 eV against a measured 8.9 (Afanas'ev and Stesmans, 2000), and MgO's barriers on GaN are 2.3 eV for holes and 0.1 for electrons, against a measured 1.2 and 2.8 (Supardan and colleagues, 2019)."], "quench_ps": 13.8, "partly_crystallised": false, "strongest_bragg_peak_of_the_cations": 0.339, "barriers_ev": {"electrons": 2.152, "holes": 0.238}, "r2scan_gap_at_one_k_point_ev": 1.272, "largest_force_left_ev_angstrom": 0.078, "structure_from_learned_potential": {"lattice_angstrom": [[9.567, 5.524, 0.0], [-9.567, 5.524, 0.0], [0.0, 0.0, 50.579]], "sites_fractional": [["Ga", 0.0169, 0.4987, 0.557], ["Ga", 0.1588, 0.8291, 0.5556], ["Ga", 0.998, 0.9972, 0.5567], ["Ga", 0.1613, 0.324, 0.556], ["Ga", 0.3416, 0.6801, 0.5532], ["Ga", 0.3385, 0.1693, 0.5449], ["Ga", 0.4956, 0.5025, 0.5559], ["Ga", 0.6733, 0.8332, 0.5556], ["Ga", 0.4993, 0.0063, 0.5551], ["Ga", 0.6768, 0.3357, 0.555], ["Ga", 0.8285, 0.6584, 0.5575], ["Ga", 0.8244, 0.1609, 0.5537], ["N", 0.1707, 0.671, 0.5418], ["N", 0.3278, 0.9958, 0.5412], ["N", 0.1669, 0.1639, 0.5418], ["N", 0.3269, 0.4993, 0.5431], ["N", 0.5098, 0.8439, 0.542], ["N", 0.5063, 0.3389, 0.5426], ["N", 0.6643, 0.6601, 0.5423], ["N", 0.8376, 0.0012, 0.5418], ["N", 0.6631, 0.1675, 0.5407], ["N", 0.8455, 0.5008, 0.5434], ["N", 0.9927, 0.8292, 0.5431], ["N", 0.9981, 0.3264, 0.5426], ["Ga", 0.1664, 0.6666, 0.5034], ["Ga", 0.3325, 0.9961, 0.5023], ["Ga", 0.1631, 0.166, 0.5025], ["Ga", 0.3322, 0.4997, 0.5039], ["Ga", 0.5024, 0.8352, 0.5035], ["Ga", 0.5045, 0.3377, 0.5026], ["Ga", 0.6673, 0.6663, 0.5039], ["Ga", 0.8337, 0.9999, 0.5036], ["Ga", 0.6662, 0.1667, 0.5029], ["Ga", 0.8363, 0.5013, 0.5045], ["Ga", 0.9982, 0.8325, 0.5043], ["Ga", 0.9994, 0.333, 0.5038], ["N", 0.0, 0.5, 0.4907], ["N", 0.1667, 0.8333, 0.4907], ["N", 0.0, 0.0, 0.4907], ["N", 0.1667, 0.3333, 0.4907], ["N", 0.3333, 0.6667, 0.4907], ["N", 0.3333, 0.1667, 0.4907], ["N", 0.5, 0.5, 0.4907], ["N", 0.6667, 0.8333, 0.4907], ["N", 0.5, 0.0, 0.4907], ["N", 0.6667, 0.3333, 0.4907], ["N", 0.8333, 0.6667, 0.4907], ["N", 0.8333, 0.1667, 0.4907], ["Ga", 0.0, 0.5, 0.452], ["Ga", 0.1667, 0.8333, 0.452], ["Ga", 0.0, 0.0, 0.452], ["Ga", 0.1667, 0.3333, 0.452], ["Ga", 0.3333, 0.6667, 0.452], ["Ga", 0.3333, 0.1667, 0.452], ["Ga", 0.5, 0.5, 0.452], ["Ga", 0.6667, 0.8333, 0.452], ["Ga", 0.5, 0.0, 0.452], ["Ga", 0.6667, 0.3333, 0.452], ["Ga", 0.8333, 0.6667, 0.452], ["Ga", 0.8333, 0.1667, 0.452], ["N", 0.1667, 0.6667, 0.4394], ["N", 0.3333, 1.0, 0.4394], ["N", 0.1667, 0.1667, 0.4394], ["N", 0.3333, 0.5, 0.4394], ["N", 0.5, 0.8333, 0.4394], ["N", 0.5, 0.3333, 0.4394], ["N", 0.6667, 0.6667, 0.4394], ["N", 0.8333, 1.0, 0.4394], ["N", 0.6667, 0.1667, 0.4394], ["N", 0.8333, 0.5, 0.4394], ["N", 0.0, 0.8333, 0.4394], ["N", 1.0, 0.3333, 0.4394], ["Ga", 0.1667, 0.6667, 0.4007], ["Ga", 0.3333, 1.0, 0.4007], ["Ga", 0.1667, 0.1667, 0.4007], ["Ga", 0.3333, 0.5, 0.4007], ["Ga", 0.5, 0.8333, 0.4007], ["Ga", 0.5, 0.3333, 0.4007], ["Ga", 0.6667, 0.6667, 0.4007], ["Ga", 0.8333, 1.0, 0.4007], ["Ga", 0.6667, 0.1667, 0.4007], ["Ga", 0.8333, 0.5, 0.4007], ["Ga", 0.0, 0.8333, 0.4007], ["Ga", 1.0, 0.3333, 0.4007], ["N", 0.0, 0.5, 0.388], ["N", 0.1667, 0.8333, 0.388], ["N", 0.0, 0.0, 0.388], ["N", 0.1667, 0.3333, 0.388], ["N", 0.3333, 0.6667, 0.388], ["N", 0.3333, 0.1667, 0.388], ["N", 0.5, 0.5, 0.388], ["N", 0.6667, 0.8333, 0.388], ["N", 0.5, 0.0, 0.388], ["N", 0.6667, 0.3333, 0.388], ["N", 0.8333, 0.6667, 0.388], ["N", 0.8333, 0.1667, 0.388], ["Ga", 0.0, 0.5, 0.3493], ["Ga", 0.1667, 0.8333, 0.3493], ["Ga", 0.0, 0.0, 0.3493], ["Ga", 0.1667, 0.3333, 0.3493], ["Ga", 0.3333, 0.6667, 0.3493], ["Ga", 0.3333, 0.1667, 0.3493], ["Ga", 0.5, 0.5, 0.3493], ["Ga", 0.6667, 0.8333, 0.3493], ["Ga", 0.5, 0.0, 0.3493], ["Ga", 0.6667, 0.3333, 0.3493], ["Ga", 0.8333, 0.6667, 0.3493], ["Ga", 0.8333, 0.1667, 0.3493], ["N", 0.1667, 0.6667, 0.3367], ["N", 0.3333, 1.0, 0.3367], ["N", 0.1667, 0.1667, 0.3367], ["N", 0.3333, 0.5, 0.3367], ["N", 0.5, 0.8333, 0.3367], ["N", 0.5, 0.3333, 0.3367], ["N", 0.6667, 0.6667, 0.3367], ["N", 0.8333, 1.0, 0.3367], ["N", 0.6667, 0.1667, 0.3367], ["N", 0.8333, 0.5, 0.3367], ["N", 0.0, 0.8333, 0.3367], ["N", 1.0, 0.3333, 0.3367], ["H", 0.3333, 1.0, 0.3165], ["H", 0.1667, 0.1667, 0.3165], ["H", 0.3333, 0.5, 0.3165], ["H", 0.5, 0.8333, 0.3165], ["H", 0.6667, 0.6667, 0.3165], ["H", 0.6667, 0.1667, 0.3165], ["H", 0.8333, 0.5, 0.3165], ["H", 0.0, 0.8333, 0.3165], ["H", 1.0, 0.3333, 0.3165], ["Ga", 0.0004, 0.5043, 0.0015], ["Ga", 0.1654, 0.8308, 0.0083], ["Ga", 0.0009, 0.0041, 0.9975], ["Ga", 0.1635, 0.336, 0.9971], ["Ga", 0.3354, 0.6723, 0.9976], ["Ga", 0.3329, 0.1649, 0.9997], ["Ga", 0.4931, 0.49, 0.0018], ["Ga", 0.6644, 0.8278, 0.0002], ["Ga", 0.5052, 0.0006, 0.9979], ["Ga", 0.6764, 0.3385, 0.0005], ["Ga", 0.8328, 0.6667, 0.9999], ["Ga", 0.8329, 0.1658, 0.0077], ["N", 0.1698, 0.6665, 0.0143], ["N", 0.3354, 0.9983, 0.0126], ["N", 0.1668, 0.1703, 0.0116], ["N", 0.3294, 0.5011, 0.0116], ["N", 0.5019, 0.8349, 0.0124], ["N", 0.5022, 0.3271, 0.0131], ["N", 0.6638, 0.6609, 0.0131], ["N", 0.8325, 0.9971, 0.0126], ["N", 0.6662, 0.1669, 0.0133], ["N", 0.8361, 0.5053, 0.0142], ["N", 0.9991, 0.8364, 0.0122], ["N", 0.9994, 0.3352, 0.013], ["Ga", 0.168, 0.665, 0.0526], ["Ga", 0.3361, 0.0022, 0.0519], ["Ga", 0.1668, 0.1677, 0.0503], ["Ga", 0.3324, 0.5004, 0.0506], ["Ga", 0.4998, 0.8332, 0.0507], ["Ga", 0.5004, 0.3326, 0.0515], ["Ga", 0.666, 0.6655, 0.0514], ["Ga", 0.8331, 0.9974, 0.0519], ["Ga", 0.6645, 0.1666, 0.0522], ["Ga", 0.8334, 0.5008, 0.0519], ["Ga", 0.9976, 0.8337, 0.0519], ["Ga", 0.0025, 0.3353, 0.0521], ["N", 0.0, 0.5, 0.064], ["N", 0.1667, 0.8333, 0.064], ["N", 0.0, 0.0, 0.064], ["N", 0.1667, 0.3333, 0.064], ["N", 0.3333, 0.6667, 0.064], ["N", 0.3333, 0.1667, 0.064], ["N", 0.5, 0.5, 0.064], ["N", 0.6667, 0.8333, 0.064], ["N", 0.5, 0.0, 0.064], ["N", 0.6667, 0.3333, 0.064], ["N", 0.8333, 0.6667, 0.064], ["N", 0.8333, 0.1667, 0.064], ["Ga", 0.0, 0.5, 0.1027], ["Ga", 0.1667, 0.8333, 0.1027], ["Ga", 0.0, 0.0, 0.1027], ["Ga", 0.1667, 0.3333, 0.1027], ["Ga", 0.3333, 0.6667, 0.1027], ["Ga", 0.3333, 0.1667, 0.1027], ["Ga", 0.5, 0.5, 0.1027], ["Ga", 0.6667, 0.8333, 0.1027], ["Ga", 0.5, 0.0, 0.1027], ["Ga", 0.6667, 0.3333, 0.1027], ["Ga", 0.8333, 0.6667, 0.1027], ["Ga", 0.8333, 0.1667, 0.1027], ["N", 0.1667, 0.6667, 0.1154], ["N", 0.3333, 1.0, 0.1154], ["N", 0.1667, 0.1667, 0.1154], ["N", 0.3333, 0.5, 0.1154], ["N", 0.5, 0.8333, 0.1154], ["N", 0.5, 0.3333, 0.1154], ["N", 0.6667, 0.6667, 0.1154], ["N", 0.8333, 1.0, 0.1154], ["N", 0.6667, 0.1667, 0.1154], ["N", 0.8333, 0.5, 0.1154], ["N", 0.0, 0.8333, 0.1154], ["N", 1.0, 0.3333, 0.1154], ["Ga", 0.1667, 0.6667, 0.154], ["Ga", 0.3333, 1.0, 0.154], ["Ga", 0.1667, 0.1667, 0.154], ["Ga", 0.3333, 0.5, 0.154], ["Ga", 0.5, 0.8333, 0.154], ["Ga", 0.5, 0.3333, 0.154], ["Ga", 0.6667, 0.6667, 0.154], ["Ga", 0.8333, 1.0, 0.154], ["Ga", 0.6667, 0.1667, 0.154], ["Ga", 0.8333, 0.5, 0.154], ["Ga", 0.0, 0.8333, 0.154], ["Ga", 1.0, 0.3333, 0.154], ["N", 0.0, 0.5, 0.1667], ["N", 0.1667, 0.8333, 0.1667], ["N", 0.0, 0.0, 0.1667], ["N", 0.1667, 0.3333, 0.1667], ["N", 0.3333, 0.6667, 0.1667], ["N", 0.3333, 0.1667, 0.1667], ["N", 0.5, 0.5, 0.1667], ["N", 0.6667, 0.8333, 0.1667], ["N", 0.5, 0.0, 0.1667], ["N", 0.6667, 0.3333, 0.1667], ["N", 0.8333, 0.6667, 0.1667], ["N", 0.8333, 0.1667, 0.1667], ["Ga", 0.0, 0.5, 0.2054], ["Ga", 0.1667, 0.8333, 0.2054], ["Ga", 0.0, 0.0, 0.2054], ["Ga", 0.1667, 0.3333, 0.2054], ["Ga", 0.3333, 0.6667, 0.2054], ["Ga", 0.3333, 0.1667, 0.2054], ["Ga", 0.5, 0.5, 0.2054], ["Ga", 0.6667, 0.8333, 0.2054], ["Ga", 0.5, 0.0, 0.2054], ["Ga", 0.6667, 0.3333, 0.2054], ["Ga", 0.8333, 0.6667, 0.2054], ["Ga", 0.8333, 0.1667, 0.2054], ["N", 0.1667, 0.6667, 0.218], ["N", 0.3333, 1.0, 0.218], ["N", 0.1667, 0.1667, 0.218], ["N", 0.3333, 0.5, 0.218], ["N", 0.5, 0.8333, 0.218], ["N", 0.5, 0.3333, 0.218], ["N", 0.6667, 0.6667, 0.218], ["N", 0.8333, 1.0, 0.218], ["N", 0.6667, 0.1667, 0.218], ["N", 0.8333, 0.5, 0.218], ["N", 0.0, 0.8333, 0.218], ["N", 1.0, 0.3333, 0.218], ["H", 0.3333, 1.0, 0.2382], ["H", 0.1667, 0.1667, 0.2382], ["H", 0.3333, 0.5, 0.2382], ["H", 0.5, 0.8333, 0.2382], ["H", 0.6667, 0.6667, 0.2382], ["H", 0.6667, 0.1667, 0.2382], ["H", 0.8333, 0.5, 0.2382], ["H", 0.0, 0.8333, 0.2382], ["H", 1.0, 0.3333, 0.2382], ["Ca", 0.9482, 0.1575, 0.6134], ["Hf", 0.8699, 0.5159, 0.9401], ["O", 0.9077, 0.1046, 0.6858], ["O", 0.2674, 0.8382, 0.7985], ["Ca", 0.9061, 0.125, 0.7329], ["Ca", 0.6796, 0.634, 0.8853], ["O", 0.8106, 0.2149, 0.6423], ["O", 0.7401, 0.5216, 0.8566], ["O", 0.0286, 0.0214, 0.593], ["O", 0.4599, 0.4903, 0.5922], ["Ca", 0.9409, 0.8576, 0.9288], ["O", 0.9337, 0.7306, 0.6501], ["O", 0.7247, 0.3591, 0.9653], ["O", 0.6112, 0.8601, 0.6906], ["Hf", 0.6261, 0.6166, 0.9471], ["Hf", 0.5462, 0.0453, 0.889], ["Hf", 0.2872, 0.5103, 0.604], ["O", 0.4507, 0.09, 0.7417], ["O", 0.9908, 0.0107, 0.9621], ["Hf", 0.0791, 0.8429, 0.7875], ["O", 0.6823, 0.9703, 0.7408], ["O", 0.0647, 0.9524, 0.6887], ["O", 0.7826, 0.1424, 0.5892], ["O", 0.5379, 0.7286, 0.7693], ["Ca", 0.5225, 0.8375, 0.9366], ["Hf", 0.1147, 0.7933, 0.6704], ["O", 0.4733, 0.0408, 0.59], ["Ca", 0.9394, 0.3568, 0.6817], ["Ca", 0.225, 0.0121, 0.7253], ["Ca", 0.1709, 0.6813, 0.8312], ["Ca", 0.2852, 0.6161, 0.6756], ["O", 0.1436, 0.8959, 0.8623], ["O", 0.1806, 0.6957, 0.645], ["Ca", 0.2043, 0.4286, 0.7275], ["Hf", 0.1262, 0.1683, 0.6874], ["Ca", 0.5504, 0.3084, 0.8654], ["O", 0.3709, 0.5762, 0.6381], ["Ca", 0.1629, 0.5242, 0.9386], ["O", 0.5943, 0.1127, 0.6842], ["O", 0.3264, 0.6988, 0.9624], ["O", 0.1631, 0.5104, 0.8088], ["O", 0.3799, 0.7055, 0.5895], ["O", 0.1651, 0.9807, 0.9143], ["Hf", 0.9917, 0.3937, 0.7871], ["Ca", 0.8803, 0.8305, 0.6147], ["O", 0.6849, 0.0091, 0.9086], ["O", 0.5546, 0.9735, 0.6364], ["O", 0.09, 0.5081, 0.5914], ["O", 0.8185, 0.628, 0.5937], ["Ca", 0.8786, 0.1822, 0.9287], ["O", 0.016, 0.5422, 0.9668], ["O", 0.6358, 0.0908, 0.79], ["O", 0.695, 0.5129, 0.922], ["O", 0.7144, 0.2084, 0.8702], ["O", 0.7284, 0.7141, 0.72], ["Ca", 0.7632, 0.47, 0.8112], ["Ca", 0.3218, 0.0553, 0.8352], ["O", 0.2618, 0.9805, 0.6421], ["Ca", 0.0043, 0.6253, 0.6142], ["O", 0.9207, 0.3982, 0.9182], ["O", 0.8635, 0.8395, 0.886], ["O", 0.6825, 0.332, 0.5912], ["Ca", 0.5713, 0.7856, 0.6213], ["Ca", 0.8299, 0.8237, 0.6822], ["Hf", 0.4194, 0.1065, 0.6669], ["O", 0.087, 0.8099, 0.7502], ["Hf", 0.7093, 0.0269, 0.6665], ["Ca", 0.8282, 0.0206, 0.8719], ["O", 0.7323, 0.9984, 0.8326], ["Ca", 0.8945, 0.4317, 0.8692], ["O", 0.0266, 0.701, 0.9229], ["Ca", 0.2442, 0.0637, 0.6041], ["Ca", 0.4223, 0.0611, 0.7833], ["O", 0.0336, 0.1473, 0.9046], ["Ca", 0.1732, 0.1779, 0.9414], ["Ca", 0.3144, 0.6737, 0.7768], ["O", 0.1551, 0.3711, 0.6835], ["O", 0.8387, 0.428, 0.7725], ["Hf", 0.1309, 0.0718, 0.8799], ["O", 0.0178, 0.0516, 0.8485], ["O", 0.5477, 0.2374, 0.8232], ["O", 0.8263, 0.6674, 0.9632], ["O", 0.658, 0.7962, 0.9647], ["O", 0.1543, 0.8355, 0.5918], ["O", 0.7106, 0.8258, 0.5897], ["O", 0.3262, 0.2003, 0.6832], ["Ca", 0.3334, 0.8491, 0.6163], ["O", 0.4823, 0.4544, 0.9655], ["O", 0.8596, 0.3372, 0.8241], ["Ca", 0.921, 0.8084, 0.8414], ["O", 0.1656, 0.3061, 0.5932], ["O", 0.9824, 0.6816, 0.8144], ["O", 0.516, 0.0166, 0.9624], ["O", 0.115, 0.6224, 0.8746], ["O", 0.3134, 0.2069, 0.8669], ["O", 0.535, 0.2382, 0.6364], ["Ca", 0.3054, 0.947, 0.9456], ["Ca", 0.6961, 0.2162, 0.7493], ["O", 0.3277, 0.1429, 0.964], ["O", 0.3817, 0.6519, 0.7196], ["Hf", 0.6766, 0.144, 0.8281], ["O", 0.7788, 0.9161, 0.6439], ["O", 0.1198, 0.5135, 0.757], ["O", 0.8907, 0.3158, 0.7233], ["O", 0.5473, 0.6595, 0.9169], ["O", 0.9215, 0.8863, 0.7974], ["O", 0.5006, 0.1757, 0.9053], ["Hf", 0.1646, 0.7947, 0.8932], ["Ca", 0.052, 0.1141, 0.8059], ["O", 0.9564, 0.204, 0.7782], ["Ca", 0.5315, 0.2795, 0.9427], ["Ca", 0.4823, 0.9468, 0.7148], ["Ca", 0.976, 0.5721, 0.7354], ["O", 0.3595, 0.8658, 0.9078], ["O", 0.2119, 0.0495, 0.7964], ["Hf", 0.5902, 0.7607, 0.7302], ["Hf", 0.6471, 0.1643, 0.6142], ["Ca", 0.7117, 0.9298, 0.7872], ["O", 0.1386, 0.1867, 0.7253], ["Ca", 0.6169, 0.455, 0.6141], ["O", 0.3039, 0.923, 0.691], ["O", 0.0605, 0.6227, 0.6932], ["O", 0.4749, 0.9975, 0.8525], ["O", 0.1321, 0.3359, 0.9614]]}, "structure_after_r2scan": {"lattice_angstrom": [[9.567, 5.524, 0.0], [-9.567, 5.524, 0.0], [0.0, 0.0, 50.579]], "sites_fractional": [["Ga", 0.016, 0.4982, 0.5567], ["Ga", 0.1581, 0.8284, 0.5554], ["Ga", 0.9978, 0.9971, 0.5564], ["Ga", 0.1603, 0.3235, 0.5559], ["Ga", 0.3405, 0.6791, 0.5533], ["Ga", 0.3383, 0.1688, 0.5452], ["Ga", 0.4947, 0.5026, 0.5558], ["Ga", 0.6723, 0.833, 0.5557], ["Ga", 0.4982, 0.0056, 0.555], ["Ga", 0.6762, 0.3353, 0.5551], ["Ga", 0.8276, 0.658, 0.5571], ["Ga", 0.8238, 0.1607, 0.554], ["N", 0.1703, 0.6704, 0.5416], ["N", 0.327, 0.9954, 0.5409], ["N", 0.1671, 0.1641, 0.5416], ["N", 0.3263, 0.4991, 0.5429], ["N", 0.5087, 0.8432, 0.542], ["N", 0.5058, 0.3389, 0.5426], ["N", 0.6634, 0.6602, 0.5421], ["N", 0.8368, 0.0011, 0.5418], ["N", 0.6625, 0.1671, 0.5407], ["N", 0.8449, 0.5002, 0.5432], ["N", 0.9922, 0.8289, 0.5428], ["N", 0.9974, 0.326, 0.5425], ["Ga", 0.1664, 0.6667, 0.5035], ["Ga", 0.3324, 0.9961, 0.5024], ["Ga", 0.1632, 0.1661, 0.5027], ["Ga", 0.3321, 0.4997, 0.504], ["Ga", 0.5024, 0.8352, 0.5037], ["Ga", 0.5046, 0.3379, 0.5029], ["Ga", 0.6672, 0.6663, 0.504], ["Ga", 0.8336, 0.9999, 0.5038], ["Ga", 0.6663, 0.1667, 0.5031], ["Ga", 0.8364, 0.5013, 0.5045], ["Ga", 0.998, 0.8324, 0.5044], ["Ga", 0.9992, 0.3328, 0.504], ["N", 0.0, 0.5, 0.4907], ["N", 0.1667, 0.8333, 0.4907], ["N", 0.0, 0.0, 0.4907], ["N", 0.1667, 0.3333, 0.4907], ["N", 0.3333, 0.6667, 0.4907], ["N", 0.3333, 0.1667, 0.4907], ["N", 0.5, 0.5, 0.4907], ["N", 0.6667, 0.8333, 0.4907], ["N", 0.5, 0.0, 0.4907], ["N", 0.6667, 0.3333, 0.4907], ["N", 0.8333, 0.6667, 0.4907], ["N", 0.8333, 0.1667, 0.4907], ["Ga", 0.0, 0.5, 0.452], ["Ga", 0.1667, 0.8333, 0.452], ["Ga", 0.0, 0.0, 0.452], ["Ga", 0.1667, 0.3333, 0.452], ["Ga", 0.3333, 0.6667, 0.452], ["Ga", 0.3333, 0.1667, 0.452], ["Ga", 0.5, 0.5, 0.452], ["Ga", 0.6667, 0.8333, 0.452], ["Ga", 0.5, 0.0, 0.452], ["Ga", 0.6667, 0.3333, 0.452], ["Ga", 0.8333, 0.6667, 0.452], ["Ga", 0.8333, 0.1667, 0.452], ["N", 0.1667, 0.6667, 0.4394], ["N", 0.3333, 1.0, 0.4394], ["N", 0.1667, 0.1667, 0.4394], ["N", 0.3333, 0.5, 0.4394], ["N", 0.5, 0.8333, 0.4394], ["N", 0.5, 0.3333, 0.4394], ["N", 0.6667, 0.6667, 0.4394], ["N", 0.8333, 1.0, 0.4394], ["N", 0.6667, 0.1667, 0.4394], ["N", 0.8333, 0.5, 0.4394], ["N", 0.0, 0.8333, 0.4394], ["N", 1.0, 0.3333, 0.4394], ["Ga", 0.1667, 0.6667, 0.4007], ["Ga", 0.3333, 1.0, 0.4007], ["Ga", 0.1667, 0.1667, 0.4007], ["Ga", 0.3333, 0.5, 0.4007], ["Ga", 0.5, 0.8333, 0.4007], ["Ga", 0.5, 0.3333, 0.4007], ["Ga", 0.6667, 0.6667, 0.4007], ["Ga", 0.8333, 1.0, 0.4007], ["Ga", 0.6667, 0.1667, 0.4007], ["Ga", 0.8333, 0.5, 0.4007], ["Ga", 0.0, 0.8333, 0.4007], ["Ga", 1.0, 0.3333, 0.4007], ["N", 0.0, 0.5, 0.388], ["N", 0.1667, 0.8333, 0.388], ["N", 0.0, 0.0, 0.388], ["N", 0.1667, 0.3333, 0.388], ["N", 0.3333, 0.6667, 0.388], ["N", 0.3333, 0.1667, 0.388], ["N", 0.5, 0.5, 0.388], ["N", 0.6667, 0.8333, 0.388], ["N", 0.5, 0.0, 0.388], ["N", 0.6667, 0.3333, 0.388], ["N", 0.8333, 0.6667, 0.388], ["N", 0.8333, 0.1667, 0.388], ["Ga", 0.0, 0.5, 0.3493], ["Ga", 0.1667, 0.8333, 0.3493], ["Ga", 0.0, 0.0, 0.3493], ["Ga", 0.1667, 0.3333, 0.3493], ["Ga", 0.3333, 0.6667, 0.3493], ["Ga", 0.3333, 0.1667, 0.3493], ["Ga", 0.5, 0.5, 0.3493], ["Ga", 0.6667, 0.8333, 0.3493], ["Ga", 0.5, 0.0, 0.3493], ["Ga", 0.6667, 0.3333, 0.3493], ["Ga", 0.8333, 0.6667, 0.3493], ["Ga", 0.8333, 0.1667, 0.3493], ["N", 0.1667, 0.6667, 0.3367], ["N", 0.3333, 1.0, 0.3367], ["N", 0.1667, 0.1667, 0.3367], ["N", 0.3333, 0.5, 0.3367], ["N", 0.5, 0.8333, 0.3367], ["N", 0.5, 0.3333, 0.3367], ["N", 0.6667, 0.6667, 0.3367], ["N", 0.8333, 1.0, 0.3367], ["N", 0.6667, 0.1667, 0.3367], ["N", 0.8333, 0.5, 0.3367], ["N", 0.0, 0.8333, 0.3367], ["N", 1.0, 0.3333, 0.3367], ["H", 0.3333, 1.0, 0.3165], ["H", 0.1667, 0.1667, 0.3165], ["H", 0.3333, 0.5, 0.3165], ["H", 0.5, 0.8333, 0.3165], ["H", 0.6667, 0.6667, 0.3165], ["H", 0.6667, 0.1667, 0.3165], ["H", 0.8333, 0.5, 0.3165], ["H", 0.0, 0.8333, 0.3165], ["H", 1.0, 0.3333, 0.3165], ["Ga", 0.0002, 0.5051, 0.0009], ["Ga", 0.1661, 0.8313, 0.0072], ["Ga", 0.0007, 0.0038, 0.9974], ["Ga", 0.1627, 0.3359, 0.997], ["Ga", 0.336, 0.6702, 0.9974], ["Ga", 0.3329, 0.1671, 0.9992], ["Ga", 0.4933, 0.4917, 0.0014], ["Ga", 0.6648, 0.8301, 0.9995], ["Ga", 0.5036, 0.9993, 0.9976], ["Ga", 0.6753, 0.338, 0.9997], ["Ga", 0.8324, 0.6669, 0.9994], ["Ga", 0.8329, 0.1668, 0.007], ["N", 0.1704, 0.667, 0.0138], ["N", 0.3351, 0.9999, 0.0123], ["N", 0.1663, 0.1702, 0.0116], ["N", 0.3292, 0.4996, 0.0119], ["N", 0.5014, 0.8342, 0.0124], ["N", 0.5026, 0.329, 0.0128], ["N", 0.6642, 0.6628, 0.0128], ["N", 0.8327, 0.9983, 0.0125], ["N", 0.6658, 0.1671, 0.013], ["N", 0.8355, 0.5051, 0.0138], ["N", 0.9993, 0.8358, 0.0121], ["N", 0.9991, 0.3363, 0.0129], ["Ga", 0.168, 0.6653, 0.0521], ["Ga", 0.3359, 0.0022, 0.0515], ["Ga", 0.1667, 0.1679, 0.0502], ["Ga", 0.3323, 0.5001, 0.0505], ["Ga", 0.4997, 0.8331, 0.0505], ["Ga", 0.5005, 0.3328, 0.0511], ["Ga", 0.666, 0.6658, 0.0511], ["Ga", 0.833, 0.9976, 0.0516], ["Ga", 0.6645, 0.1667, 0.0518], ["Ga", 0.8332, 0.5008, 0.0515], ["Ga", 0.9978, 0.8336, 0.0515], ["Ga", 0.0024, 0.3354, 0.0518], ["N", 0.0, 0.5, 0.064], ["N", 0.1667, 0.8333, 0.064], ["N", 0.0, 0.0, 0.064], ["N", 0.1667, 0.3333, 0.064], ["N", 0.3333, 0.6667, 0.064], ["N", 0.3333, 0.1667, 0.064], ["N", 0.5, 0.5, 0.064], ["N", 0.6667, 0.8333, 0.064], ["N", 0.5, 0.0, 0.064], ["N", 0.6667, 0.3333, 0.064], ["N", 0.8333, 0.6667, 0.064], ["N", 0.8333, 0.1667, 0.064], ["Ga", 0.0, 0.5, 0.1027], ["Ga", 0.1667, 0.8333, 0.1027], ["Ga", 0.0, 0.0, 0.1027], ["Ga", 0.1667, 0.3333, 0.1027], ["Ga", 0.3333, 0.6667, 0.1027], ["Ga", 0.3333, 0.1667, 0.1027], ["Ga", 0.5, 0.5, 0.1027], ["Ga", 0.6667, 0.8333, 0.1027], ["Ga", 0.5, 0.0, 0.1027], ["Ga", 0.6667, 0.3333, 0.1027], ["Ga", 0.8333, 0.6667, 0.1027], ["Ga", 0.8333, 0.1667, 0.1027], ["N", 0.1667, 0.6667, 0.1154], ["N", 0.3333, 1.0, 0.1154], ["N", 0.1667, 0.1667, 0.1154], ["N", 0.3333, 0.5, 0.1154], ["N", 0.5, 0.8333, 0.1154], ["N", 0.5, 0.3333, 0.1154], ["N", 0.6667, 0.6667, 0.1154], ["N", 0.8333, 1.0, 0.1154], ["N", 0.6667, 0.1667, 0.1154], ["N", 0.8333, 0.5, 0.1154], ["N", 0.0, 0.8333, 0.1154], ["N", 1.0, 0.3333, 0.1154], ["Ga", 0.1667, 0.6667, 0.154], ["Ga", 0.3333, 1.0, 0.154], ["Ga", 0.1667, 0.1667, 0.154], ["Ga", 0.3333, 0.5, 0.154], ["Ga", 0.5, 0.8333, 0.154], ["Ga", 0.5, 0.3333, 0.154], ["Ga", 0.6667, 0.6667, 0.154], ["Ga", 0.8333, 1.0, 0.154], ["Ga", 0.6667, 0.1667, 0.154], ["Ga", 0.8333, 0.5, 0.154], ["Ga", 0.0, 0.8333, 0.154], ["Ga", 1.0, 0.3333, 0.154], ["N", 0.0, 0.5, 0.1667], ["N", 0.1667, 0.8333, 0.1667], ["N", 0.0, 0.0, 0.1667], ["N", 0.1667, 0.3333, 0.1667], ["N", 0.3333, 0.6667, 0.1667], ["N", 0.3333, 0.1667, 0.1667], ["N", 0.5, 0.5, 0.1667], ["N", 0.6667, 0.8333, 0.1667], ["N", 0.5, 0.0, 0.1667], ["N", 0.6667, 0.3333, 0.1667], ["N", 0.8333, 0.6667, 0.1667], ["N", 0.8333, 0.1667, 0.1667], ["Ga", 0.0, 0.5, 0.2054], ["Ga", 0.1667, 0.8333, 0.2054], ["Ga", 0.0, 0.0, 0.2054], ["Ga", 0.1667, 0.3333, 0.2054], ["Ga", 0.3333, 0.6667, 0.2054], ["Ga", 0.3333, 0.1667, 0.2054], ["Ga", 0.5, 0.5, 0.2054], ["Ga", 0.6667, 0.8333, 0.2054], ["Ga", 0.5, 0.0, 0.2054], ["Ga", 0.6667, 0.3333, 0.2054], ["Ga", 0.8333, 0.6667, 0.2054], ["Ga", 0.8333, 0.1667, 0.2054], ["N", 0.1667, 0.6667, 0.218], ["N", 0.3333, 1.0, 0.218], ["N", 0.1667, 0.1667, 0.218], ["N", 0.3333, 0.5, 0.218], ["N", 0.5, 0.8333, 0.218], ["N", 0.5, 0.3333, 0.218], ["N", 0.6667, 0.6667, 0.218], ["N", 0.8333, 1.0, 0.218], ["N", 0.6667, 0.1667, 0.218], ["N", 0.8333, 0.5, 0.218], ["N", 0.0, 0.8333, 0.218], ["N", 1.0, 0.3333, 0.218], ["H", 0.3333, 1.0, 0.2382], ["H", 0.1667, 0.1667, 0.2382], ["H", 0.3333, 0.5, 0.2382], ["H", 0.5, 0.8333, 0.2382], ["H", 0.6667, 0.6667, 0.2382], ["H", 0.6667, 0.1667, 0.2382], ["H", 0.8333, 0.5, 0.2382], ["H", 0.0, 0.8333, 0.2382], ["H", 1.0, 0.3333, 0.2382], ["Ca", 0.9421, 0.1501, 0.6146], ["Hf", 0.8671, 0.5165, 0.9395], ["O", 0.9055, 0.1108, 0.6851], ["O", 0.2603, 0.8384, 0.7971], ["Ca", 0.9024, 0.1361, 0.733], ["Ca", 0.6725, 0.6344, 0.8847], ["O", 0.8065, 0.2182, 0.6419], ["O", 0.7335, 0.525, 0.8555], ["O", 0.0283, 0.0204, 0.5924], ["O", 0.4577, 0.489, 0.592], ["Ca", 0.9371, 0.8573, 0.9285], ["O", 0.9267, 0.727, 0.6495], ["O", 0.7184, 0.3569, 0.9645], ["O", 0.6115, 0.8623, 0.6899], ["Hf", 0.6264, 0.6248, 0.9467], ["Hf", 0.5384, 0.0433, 0.8878], ["Hf", 0.2841, 0.509, 0.6041], ["O", 0.4403, 0.0848, 0.7408], ["O", 0.9904, 0.0081, 0.9622], ["Hf", 0.0711, 0.8398, 0.7871], ["O", 0.6806, 0.9726, 0.7405], ["O", 0.0593, 0.9541, 0.6877], ["O", 0.7818, 0.1423, 0.5892], ["O", 0.532, 0.7276, 0.7691], ["Ca", 0.5148, 0.8347, 0.9359], ["Hf", 0.1068, 0.79, 0.6701], ["O", 0.469, 0.04, 0.5894], ["Ca", 0.935, 0.3585, 0.6815], ["Ca", 0.2121, 0.0033, 0.7255], ["Ca", 0.1719, 0.6869, 0.831], ["Ca", 0.277, 0.6144, 0.676], ["O", 0.1391, 0.8961, 0.8618], ["O", 0.1747, 0.6941, 0.6446], ["Ca", 0.2213, 0.4315, 0.7285], ["Hf", 0.1204, 0.1695, 0.688], ["Ca", 0.5451, 0.3107, 0.8647], ["O", 0.365, 0.575, 0.6383], ["Ca", 0.1593, 0.5206, 0.9384], ["O", 0.5846, 0.1086, 0.6827], ["O", 0.3295, 0.6825, 0.9621], ["O", 0.1591, 0.5154, 0.808], ["O", 0.3784, 0.7035, 0.5894], ["O", 0.158, 0.9799, 0.9135], ["Hf", 0.9861, 0.3938, 0.7873], ["Ca", 0.8792, 0.8298, 0.6143], ["O", 0.6775, 0.0068, 0.9067], ["O", 0.5548, 0.9702, 0.6351], ["O", 0.0898, 0.5093, 0.5908], ["O", 0.8163, 0.627, 0.593], ["Ca", 0.8671, 0.1806, 0.9272], ["O", 0.0139, 0.5429, 0.9661], ["O", 0.6252, 0.0913, 0.7897], ["O", 0.6912, 0.5158, 0.9214], ["O", 0.6976, 0.2164, 0.87], ["O", 0.7197, 0.71, 0.7191], ["Ca", 0.7561, 0.4732, 0.8102], ["Ca", 0.3144, 0.0582, 0.8342], ["O", 0.2556, 0.9762, 0.6416], ["Ca", 0.0007, 0.6225, 0.6141], ["O", 0.9149, 0.3978, 0.9174], ["O", 0.8583, 0.8376, 0.8854], ["O", 0.6804, 0.3312, 0.591], ["Ca", 0.571, 0.7823, 0.6222], ["Ca", 0.8248, 0.8256, 0.6821], ["Hf", 0.4093, 0.1047, 0.6667], ["O", 0.0753, 0.8023, 0.7499], ["Hf", 0.7065, 0.0294, 0.6663], ["Ca", 0.823, 0.0163, 0.871], ["O", 0.7284, 0.0051, 0.8323], ["Ca", 0.8879, 0.4352, 0.868], ["O", 0.0147, 0.6968, 0.9214], ["Ca", 0.2455, 0.0632, 0.6041], ["Ca", 0.4126, 0.0619, 0.7825], ["O", 0.0251, 0.1449, 0.9041], ["Ca", 0.1647, 0.1775, 0.941], ["Ca", 0.3066, 0.6746, 0.7754], ["O", 0.1533, 0.3735, 0.6852], ["O", 0.835, 0.4284, 0.7723], ["Hf", 0.1256, 0.0712, 0.8794], ["O", 0.0137, 0.0512, 0.8479], ["O", 0.5391, 0.2406, 0.8226], ["O", 0.8242, 0.6679, 0.9629], ["O", 0.662, 0.8058, 0.9638], ["O", 0.1528, 0.8331, 0.5914], ["O", 0.7078, 0.8249, 0.5897], ["O", 0.3182, 0.2036, 0.6813], ["Ca", 0.3313, 0.8469, 0.6165], ["O", 0.4825, 0.4635, 0.9651], ["O", 0.8511, 0.338, 0.8237], ["Ca", 0.9144, 0.8036, 0.841], ["O", 0.1627, 0.3053, 0.5928], ["O", 0.9781, 0.6795, 0.8141], ["O", 0.515, 0.0094, 0.9623], ["O", 0.1079, 0.623, 0.8736], ["O", 0.309, 0.2063, 0.8669], ["O", 0.5228, 0.2309, 0.635], ["Ca", 0.3291, 0.985, 0.9403], ["Ca", 0.6851, 0.2178, 0.7491], ["O", 0.3307, 0.1575, 0.9633], ["O", 0.3807, 0.6583, 0.7193], ["Hf", 0.6672, 0.1462, 0.8275], ["O", 0.7836, 0.9248, 0.6429], ["O", 0.1136, 0.5021, 0.7559], ["O", 0.8685, 0.3137, 0.722], ["O", 0.5445, 0.6611, 0.9164], ["O", 0.9138, 0.8826, 0.7974], ["O", 0.4822, 0.1578, 0.9081], ["Hf", 0.1571, 0.7925, 0.8927], ["Ca", 0.0419, 0.11, 0.8053], ["O", 0.9475, 0.2034, 0.7781], ["Ca", 0.5307, 0.3, 0.9412], ["Ca", 0.4756, 0.9448, 0.714], ["Ca", 0.9681, 0.563, 0.7348], ["O", 0.3536, 0.8606, 0.9061], ["O", 0.2029, 0.0484, 0.795], ["Hf", 0.5886, 0.7636, 0.7302], ["Hf", 0.6433, 0.1623, 0.6142], ["Ca", 0.7044, 0.9316, 0.787], ["O", 0.1342, 0.1837, 0.7258], ["Ca", 0.613, 0.4516, 0.6144], ["O", 0.2954, 0.9219, 0.6906], ["O", 0.0532, 0.6189, 0.6924], ["O", 0.4674, 0.9981, 0.8512], ["O", 0.127, 0.3338, 0.9616]]}, "definitions": "The barrier for holes is the channel's valence edge less the insulator's, and that for electrons is the insulator's conduction edge less the channel's. By our own rule, the glass's valence edge passes over one filled level for every 20 anions, which in oxides usually puts it 0.2 to 0.7 eV under the highest, and with nitrogen can put it further. Its conduction edge passes over up to as many empty levels that are spread over fewer than ten atoms.", "run_times": ["r²SCAN and HSE06 on the channel's crystal (4 atoms): 11 s on 16 vCPUs (Intel Xeon).", "melt, quench and vibrations of the glass with PET-MAD, 6 runs (108 atoms): 1,125 to 1,952 s each on 4 vCPUs (AMD EPYC, Intel Xeon).", "r²SCAN relaxation of the glass in the DFT code, 6 runs (108 atoms): 258 to 905 s each on 16 vCPUs (Intel Xeon).", "levels of the glass in the DFT code, once with HSE06 and twice with dielectric-dependent PBE0, 6 runs (108 atoms): 561 to 1,091 s each on 16 vCPUs (Intel Xeon).", "melt and quench of the insulator on the channel with PET-MAD, 10 runs (292 atoms): 621 to 1,936 s each on 16 vCPUs (AMD EPYC, Intel Xeon).", "r²SCAN relaxation of the stack in the DFT code, 10 runs (382 atoms): 521 to 1,952 s each on 16 vCPUs (Intel Xeon)."]}